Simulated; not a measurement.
{"formula": "RbNaCoO3", "space_group": "C2/c", "property": "relaxed structure and formation energy", "method": {"name": "r²SCAN+U (U = 2.3 eV on Co)", "program": "dft", "known_error": "On oxides and halides with a U in our tests, it missed measured formation enthalpies by 0.03 eV per atom and volumes by 1% on average. Its competing phases and elements may have used any of our builds. Put on one zero, their energies agreed within 0.13 meV per atom in nine of ten, but about one magnetic run in fifty ended in another state."}, "notes": ["A learned potential took the relaxation's first steps, and DFT finished it. No distortion of lower symmetry was looked for, except any that an order of spins or orbitals brings, so the crystal may be unstable against one.", "The hull is built from a list of measured and predicted phases of these elements, in the same method. Most of those were relaxed by a learned potential and then loosely by DFT, which in a few left the potential's cell as it was.", "The energies of the metals with a U, and of O₂, F₂ and Cl₂, each have a shift that is fitted to measured formation enthalpies.", "A label such as O1 counts that element's sites, in the structure's order.", "The formation energy is relative to bcc Rb, bcc Na, Co's fitted energy and O₂'s fitted energy.", "Our list of phases has no other structure of this formula, so none was compared.", "In our tests on oxides, the gap in r²SCAN with a U missed measured ones by 0.5 eV on average, and was about as often too wide as too narrow.", "r²SCAN+U can choose the wrong magnetic order, or give one to a crystal that really has none."], "caution": "Some of these results are doubtful; see the notes after them.", "structure": {"cell": {"a": 5.726, "b": 10.956, "c": 5.401, "beta": 95.42}, "sites": [["Rb", "4e", 0, 0.2398, 0.25], ["Na", "4e", 0, 0.9229, 0.25], ["Co", "4e", 0, 0.5516, 0.25], ["O", "4e", 0, 0.7102, 0.25], ["O", "8f", 0.2073, 0.4737, 0.5047]], "relaxed_in": "r²SCAN+U (U = 2.3 eV on Co)", "before_relaxation": {"source": "a calculated one from the Alexandria database", "space_group": "C2/c", "cell": {"a": 5.81, "b": 11.131, "c": 5.472, "beta": 94.55}, "sites": [["Rb", "4e", 0, 0.2433, 0.25], ["Na", "4e", 0, 0.9232, 0.25], ["Co", "4e", 0, 0.5514, 0.25], ["O", "4e", 0, 0.7089, 0.25], ["O", "8f", 0.2064, 0.4773, 0.5057]]}}, "values": {"formation_energy_eV_per_atom": -1.391, "energy_above_hull_meV_per_atom": 45, "band_gap_eV": 0.97, "gap_is_direct": false, "least_direct_gap_eV": 1.01, "density_g_per_cm3": 4.24, "volume_Å3_per_atom": 14.05, "magnetic_order": "antiferromagnetic", "kind_of_order_is_decided_in_this_method": true, "net_moment_μB_per_formula_unit": 0.0, "dimensions_of_bonding": 3, "is_polar": false, "nearest_neighbours_Å": {"Co–O": 1.74, "Na–O": 2.33, "Rb–O": 2.76}, "neighbours": {"Rb": "8 O at 2.76 to 3.10 Å [distorted RbO₈ cube; 4 more O at 3.65 to 3.69 Å]", "Na": "5 O at 2.33 Å", "Co": "5 O (1 at 1.74, 2 at 1.88 and 2 at 1.93 Å)", "O1": "1 Co at 1.74 Å, 1 Na at 2.33 Å and 4 Rb (2 at 2.76 and 2 at 2.88 Å)", "O2": "2 Co at 1.88 and 1.93 Å (100° apart), 2 Na at 2.33 Å and 2 Rb at 3.09 and 3.10 Å"}, "shortest_distances_of_other_pairs_Å": {"Co–Co": 2.93, "Na–Na": 3.18, "Na–Co": 3.19, "Rb–Na": 3.24, "Rb–Co": 3.41, "Rb–Rb": 3.75}, "lowest_mixture_of_other_formulas": [{"formula": "NaCoO2", "space_group": "R-3m", "share_of_atoms": 0.435, "formation_energy_eV_per_atom": -1.532, "structure_is_from": "the Materials Project"}, {"formula": "Rb6Co2O7", "space_group": "P2_1/c", "share_of_atoms": 0.326, "formation_energy_eV_per_atom": -1.422, "structure_is_from": "the Materials Project"}, {"formula": "Na4CoO4", "space_group": "P-1", "share_of_atoms": 0.13, "formation_energy_eV_per_atom": -1.494, "structure_is_by_analogy": true}, {"formula": "RbO2", "space_group": "I4/mmm", "share_of_atoms": 0.109, "formation_energy_eV_per_atom": -1.022, "structure_is_from": "the Materials Project"}], "energy_above_that_mixture_meV_per_atom": 45}, "notes_on_the_results": {"notes": ["Through its 5 O, Na shares edges with 2 Na and 2 Co, and corners with 5 Co. Through its 5 O, Co shares edges with 2 Na and 2 Co, and corners with 5 Na. That count leaves out Rb.", "The relaxed crystal is itself among the listed phases, one from Alexandria.", "Occupations of the d shells' natural orbitals, out of 1 for each spin, with U = 2.3 eV on Co: Co, majority 1.00 × 3, 0.99, 0.67 and minority 1.00, 0.43, 0.35, 0.30, 0.29.", "The electrons with a U may settle in several states, and this is the lowest that a search found in this cell.", "The band gap is indirect, from the zone-boundary point k = (0, 0, 0.5) to a point near k = (0.5, 0.01, −0.5). The least direct gap lies at the zone-boundary point k = (0.5, 0.5, −0.5). Here k is in the reciprocal axes of the conventional cell."]}, "run_times": {"relaxation_and_ground_state": ["The learned potential PET-OMat, first guess at the structure, which DFT may not use (12 atoms): 8 s on 4 vCPUs (AMD EPYC).", "r²SCAN+U single point, 19 runs: from 7 s (12 atoms, 32 k-points, spin-polarised, light settings) to 60 s (12 atoms, 240 k-points, spin-polarised) on 4 vCPUs, summing to 7.4 min.", "r²SCAN+U single point, 3 runs (spin-polarised): from 4 s (12 atoms, 64 k-points) to 20 s (24 atoms, 48 k-points, light settings) on 16 vCPUs, summing to 43 s.", "r²SCAN+U single point (24 atoms, 112 k-points, spin-polarised): 3 s on one H100 GPU.", "r²SCAN+U search for the lowest filling of the orbitals, 2 runs (12 atoms, 3×3×3 k-mesh, spin-polarised, light settings): 8 to 24 s each on 4 vCPUs.", "r²SCAN+U relaxation, 2 runs (spin-polarised): 17 s (24 atoms, 36 k-points, 5 steps) and 26 s (12 atoms, 120 k-points, 9 steps) on 16 vCPUs (Intel Xeon).", "r²SCAN+U relaxation, 4 runs (12 atoms): from 14 s (240 k-points, 2 steps) to 67 s (120 k-points, spin-polarised, 2 steps) on 4 vCPUs, summing to 2.3 min.", "r²SCAN+U relaxation (24 atoms, 36 k-points, spin-polarised, 5 steps): 5 s on one H100 GPU.", "r²SCAN+U single point with band energies (12 atoms, 240 k-points, bands at 237 k-points, spin-polarised): 4 s on one H100 GPU.", "r²SCAN+U single point with band energies (12 atoms, 240 k-points, bands at 57 k-points, spin-polarised): 66 s on 4 vCPUs (Intel Xeon 6975P-C).", "Together these used 69 vCPU-minutes and 12 s of an H100."]}}